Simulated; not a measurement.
{"formula": "CsKNbSe2S", "space_group": "C2/m", "property": "refractive index and optical absorption", "method": {"name": "r²SCAN+rVV10 by independent particles, moved to HSE06's gap, without excitons, local fields, phonons or spin–orbit coupling", "program": "dft", "known_error": "In our tests on 54 crystals with direct gaps over 1.2 eV, it missed the refractive index measured below the gap by 3% on average, while Abbe numbers were about a quarter too high, and absorption near the edge was often only half the measured."}, "notes": ["The onsets share the error of HSE06's gap. In our tests on 150 semiconductors to which it gave 1 to 4 eV, HSE06 missed the measured gap by 0.3 eV on average, and was up to about 1 eV too narrow in ionic ones.", "Coordinates of k are in the reciprocal axes of the conventional cell."], "caution": "Some of these results are doubtful; see the notes after them.", "values": {"refractive_index_at_long_wavelengths": 2.17, "electronic_permittivity": 4.7, "refractive_index_at_589_nm": 2.32, "refractive_index_at_589_nm_by_polarisation": {"along b": 2.16, "at 25° from c": 2.38, "at 14° from a": 2.42}, "birefringence_at_long_wavelengths": 0.258, "birefringence_at_589_nm": 0.262, "abbe_number": null, "onset_of_direct_absorption_at_1_per_μm_eV": 2.02, "onset_above_band_gap_eV": 0.28, "onset_of_direct_absorption_at_10_per_μm_eV": 3.41, "direct_absorption_at_589_nm_per_μm": 2.2, "efficiency_of_an_ideal_solar_cell_0.5_μm_thick_by_direct_absorption_percent": 15.8}, "structure": {"cell": {"a": 14.17, "b": 7.22, "c": 10.293, "beta": 129.25}, "sites": [["Cs", "4i", 0.2121, 0, 0.8268], ["K", "4i", 0.4181, 0, 0.6531], ["Nb", "4i", 0.1124, 0, 0.1733], ["Se", "4i", 0.1139, 0, 0.4075], ["Se", "4i", 0.3134, 0, 0.2539], ["S", "4g", 0, 0.2595, 0]], "relaxed_in": "r²SCAN+rVV10", "starting_structure": "a calculated one from the Open Quantum Materials Database"}, "ground_state": {"method": "r²SCAN+rVV10", "program": "dft", "energy_above_hull_meV_per_atom": 44, "magnetic_order": "none"}, "notes_on_the_results": {"notes": ["Every transition is moved up by 0.72 eV, which makes the least direct gap 2.02 eV, as in HSE06. The band gap in HSE06 is 1.74 eV, and without phonons nothing is absorbed between the two.", "The transition across r²SCAN+rVV10's least direct gap, at a point near k = (0.12, 0.42, −0.17), is weak: its Kane energy 2|p|²/m is 0.01 eV, as a mean over polarisations. The first transition at that point whose mean Kane energy is 1 eV or more lies 1.58 eV higher.", "Some polarisation reaches 1 per μm at 2.02 eV, and each has done so by 2.32 eV. But they don't all reach it at once until 2.52 eV.", "Up to 9 eV, the mean ε₂, smoothed by 0.1 eV, has peaks of 0.44 at 2.5 eV, 4.5 at 3.6 eV, 7.6 at 4.4 eV and 5.0 at 6.7 eV.", "Light of 589 nm lies above the direct gap, so the index there is the real part of a complex one, which we haven't tested and which can change fast with the wavelength. The mean index rises by 0.0772 from 656 to 486 nm, for an Abbe number of 17.1, which doesn't count, since the crystal absorbs at or near those wavelengths.", "Sunlight (AM1.5G) offers 21.2 mA/cm² above the band gap of 1.74 eV, of which a film 500 nm thick on a mirror, with no reflection at its front, absorbs 12.0 by direct transitions. With only the radiative loss of a perfect absorber with that gap, a film's efficiency would be 15.8%.", "The remaining notes are on the crystal's structure and ground state.", "The crystal's relaxation began in space group P-1 with 12 atoms in the primitive cell, and ended within 0.03 Å of the higher symmetry of space group C2/m.", "At its size, the gap in r²SCAN+rVV10 is typically 20 to 40% too narrow, by our tests, and can be under half the real one."]}, "run_times": {"this_property": ["HSE06 single point with band energies (12 atoms, 48 k-points, bands at 6 k-points): 35 s on 32 vCPUs (Intel Xeon).", "r²SCAN+rVV10 single point with independent-particle optics (12 atoms, 48 k-points, 149 bands, k·p interpolation between the k-points): 50 s on 16 vCPUs (Intel Xeon).", "r²SCAN+rVV10 single point with independent-particle optics (12 atoms, 48 k-points, 1 k-point for the optics, 31 empty bands): 30 s on 16 vCPUs (Intel Xeon).", "Together these used 40 vCPU-minutes."]}}